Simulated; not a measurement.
{"formula": "C4H8Cl3GaO", "space_group": "P2_1/m", "property": "band gap under pressure", "method": {"name": "r²SCAN+rVV10, from cells of slightly less and more volume with the shape and atoms relaxed, at 0 K", "program": "dft", "known_error": "In our tests of r²SCAN on nine mostly stiff crystals without moments, the gap's dE/d ln V was on average 1.0 eV from the measured one and its dE/dP 7 meV per GPa, though a soft crystal's error per GPa can be many times that."}, "notes": ["Its molecules, chains or layers are only weakly bound to one another, so the modulus, and any slope per GPa, is rough.", "The remaining notes are on the crystal's structure and ground state.", "In a crystal of molecules, the gap in r²SCAN+rVV10 was typically 35 to 45% narrower than by G₀W₀ in our tests."], "caution": "Some of these results are doubtful; see the notes after them.", "values": {"gap_slope_with_pressure_meV_per_GPa": 38.8, "gap_slope_with_log_volume_eV": -0.42, "least_direct_gap_slope_with_log_volume_eV": 0.64, "hydrostatic_bulk_modulus_GPa": 10.9}, "structure": {"cell": {"a": 6.02, "b": 10.485, "c": 6.862, "beta": 103.81}, "sites": [["Ga", "2e", 0.0784, 0.25, 0.4037], ["H", "4f", 0.1992, 0.1223, 0.8379], ["H", "4f", 0.2841, 0.64, 0.0814], ["H", "4f", 0.3819, 0.0579, 0.6911], ["H", "4f", 0.5416, 0.1379, 0.0928], ["C", "4f", 0.3534, 0.1379, 0.7834], ["C", "4f", 0.4419, 0.6761, 0.0507], ["O", "2e", 0.314, 0.25, 0.6514], ["Cl", "2e", 0.7618, 0.25, 0.4969], ["Cl", "4f", 0.146, 0.0778, 0.2576]], "relaxed_in": "r²SCAN+rVV10", "starting_structure": "a measured one from the Crystallography Open Database"}, "ground_state": {"method": "r²SCAN+rVV10", "program": "dft", "energy_above_hull_meV_per_atom": 76, "band_gap_eV": 5.57, "magnetic_order": "none"}, "notes_on_the_results": {"notes": ["With 2% less and more volume (steps of 0.02 in ln V), and the shape and atoms relaxed, the pressure changes by +0.24 and −0.20 GPa, which is a bulk modulus of 10.9 GPa. Each 1% of volume changes a by 0.38%, b by 0.38% and c by 0.26%, and the angles too.", "The r²SCAN+rVV10 gap changes by +9 meV when squeezed and by −8 meV when stretched, so dE/d ln V is −0.42 eV and dE/dP is 38.8 meV per GPa.", "The least direct gap changes by −13 meV when squeezed and by +13 meV when stretched, so its dE/d ln V is 0.64 eV and its dE/dP is −58.7 meV per GPa.", "Its elastic constants didn't settle whether the structure is mechanically stable, and these results are for it with its symmetry kept.", "A slope of under 1 eV in the volume is within the method's error, so even its sign is unsure.", "The remaining notes are on the crystal's structure and ground state.", "The crystal's relaxation moved far from the starting structure.", "Its volume ends 7% smaller and its cell's c ends 6% shorter than in the measured structure from which it began. The calculation leaves out thermal and zero-point expansion."]}, "run_times": {"this_property": ["r²SCAN+rVV10 relaxation in a fixed cell, 9 runs (34 atoms, 90 k-points): from 10 s (1 step) to 88 s (7 steps) on 16 vCPUs, summing to 4.7 min.", "r²SCAN+rVV10 single point with band energies, 3 runs (34 atoms, 24 k-points, bands at 37 k-points): 7 to 8 s each on 16 vCPUs, summing to 22 s.", "Together these used 81 vCPU-minutes."]}}